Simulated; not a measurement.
{"formula": "Rb2NaCdF6", "space_group": "Fm-3m", "property": "electric field gradients and quadrupole couplings", "method": {"name": "r²SCAN", "program": "dft", "known_error": "In our tests on 74 crystals, none a known magnet or with a U, 83 quadrupole couplings lay typically 10% from the measured ones, but small ones can be far off, and in four salts with nearly degenerate d orbitals Fe's Mössbauer splittings were mostly 1.6 to 3 times too large."}, "notes": ["The gradients are for atoms at rest. Vzz is the tensor's principal value of largest size.", "The gradients are those of the magnetic state, whose order, uneven filling of the orbitals or slight distortion can give a site a gradient or an asymmetry that the structure's symmetry forbids. Where it makes a site's atoms differ, the largest is given.", "The remaining notes are on the crystal's structure and ground state.", "Without a U, r²SCAN can turn an insulating oxide or halide with moments into a metal.", "r²SCAN can give a metal moments that are too large, or that the real one lacks, and can choose the wrong order."], "caution": "The crystal's structure or ground state is in some doubt; see the notes after the results.", "structure": {"cell": {"a": 8.696}, "sites": [["Rb", "8c", 0.25, 0.25, 0.25], ["Na", "4a", 0, 0, 0], ["Cd", "4b", 0.5, 0.5, 0.5], ["F", "24e", 0.2558, 0, 0]], "relaxed_in": "r²SCAN", "starting_structure": "a calculated one from the Alexandria database"}, "values": {"sites": {"Rb": {"Vzz_1e21_V_per_m2": 0.0}, "Na": {"Vzz_1e21_V_per_m2": 0.0}, "Cd": {"Vzz_1e21_V_per_m2": 0.0}, "F": {"Vzz_1e21_V_per_m2": 12.0, "asymmetry": 0.0, "Vzz_axis": "along ⟨100⟩ (along its bonds to Cd and Na)"}}}, "ground_state": {"method": "r²SCAN", "program": "dft", "energy_above_hull_meV_per_atom": 2, "magnetic_order": "ferromagnetic"}, "notes_on_the_results": {"notes": ["Among the atoms of F, Vzz lies along 3 different directions.", "By Löwdin's projections, F's p orbital along the axis of Vzz holds 1.78 electrons, and the two across it 1.97 each on average. These counts move charge from anions to cations, so they compare only between sites with like neighbours, and to about 0.03 electron. In our tests an imbalance of under 0.2 electron followed the gradient poorly.", "The remaining notes are on the crystal's structure and ground state.", "The Cd ions lie on a symmetry axis and, by a rough count from the net moment, may have their d level partly filled. Uniform strains that split it led to no clearly lower state, but no run started from a Jahn–Teller distortion that alternates from ion to ion. So r²SCAN could have missed a gap that needs such a distortion, or an order of the orbitals or charges."]}, "run_times": {"this_property": ["r²SCAN single point with electric field gradients, 2 runs (10 atoms, spin-polarised): 16 s (11×11×11 k-mesh) and 30 s (14×14×14 k-mesh) on 16 vCPUs (Intel Xeon).", "r²SCAN single point (10 atoms, 8×8×8 k-mesh, spin-polarised): 43 s on 4 vCPUs (Intel Xeon).", "Together these used 15 vCPU-minutes."]}}